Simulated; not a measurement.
{"formula": "La2CoPdN", "space_group": "P4/mmm", "property": "magnetic ordering temperature, exchange couplings and magnons", "method": {"name": "r²SCAN linear response, with a classical Monte Carlo", "program": "The DFT code and UppASD 6.0.2"}, "notes": ["The spins are turned slightly, with all the electrons free to relax, and the energy is mapped on E = −Σ J e·e over pairs of unit vectors, so a positive J favours parallel spins.", "The Curie–Weiss temperature is much rougher than an ordering temperature, and can have the wrong sign where couplings compete.", "A coupling's neighbours are the number of such pairs that an atom of its first site has, on average.", "The remaining notes are on the crystal's structure and ground state.", "r²SCAN can give a metal moments that are too large, or that the real one lacks, and can choose the wrong order.", "r²SCAN puts the magnetic metals Cr, Fe and Co too low in energy beside many of their compounds, so this crystal's energy above the hull may be too high."], "caution": "Some of these results are doubtful; see the notes after them.", "structure": {"cell": {"a": 5.211, "c": 3.652}, "sites": [["La", "2e", 0, 0.5, 0.5], ["Co", "1a", 0, 0, 0], ["Pd", "1c", 0.5, 0.5, 0], ["N", "1b", 0, 0, 0.5]], "relaxed_in": "r²SCAN", "starting_structure": "a calculated one from the Alexandria database"}, "values": {"neel_temperature_K": 181, "mean_field_temperature_K": 721, "curie_weiss_temperature_K": 380, "model_keeps_the_order": true, "magnon_bandwidth_meV": 748, "fastest_magnon_speed_km_per_s": 64, "slowest_magnon_speed_km_per_s": 39, "mean_spins_with_what_they_induce_μB": {"Co": 1.18}, "chief_couplings": [{"pair": "Co–Co", "distance_Å": 3.65, "neighbours": 2, "spins": "parallel", "J_meV": 101.0}, {"pair": "Co–Co", "distance_Å": 5.21, "neighbours": 2, "spins": "parallel", "J_meV": -2.7}, {"pair": "Co–Co", "distance_Å": 5.21, "neighbours": 2, "spins": "opposed", "J_meV": -1.7}, {"pair": "Co–Co", "distance_Å": 6.36, "neighbours": 8, "spins": "half opposed", "J_meV": -1.3}, {"pair": "Co–Co", "distance_Å": 7.3, "neighbours": 2, "spins": "parallel", "J_meV": -18.5}, {"pair": "Co–Co", "distance_Å": 7.37, "neighbours": 4, "spins": "opposed", "J_meV": -4.5}, {"pair": "Co–Co", "distance_Å": 8.22, "neighbours": 8, "spins": "opposed", "J_meV": -2.9}]}, "ground_state": {"method": "r²SCAN", "program": "dft", "energy_above_hull_meV_per_atom": 106, "magnetic_order": "antiferromagnetic"}, "notes_on_the_results": {"notes": ["In this calculation it is a metal. The moments on La (0.12 μB) and N (0.16 μB) count as induced, and not as spins. Induced moments are by Hirshfeld's partitioning.", "All of one atom's couplings add up to: Co +200 meV. In such a sum each counts as positive where it favours this order. The model fades them out between 12 and 24 Å, and each sum is of the faded ones, though the chief couplings are given whole. Pairs that the crystal's symmetry relates have different couplings in this order, which no Heisenberg model on a rigid lattice would give. The couplings are therefore averaged for all but the magnons, and then add up to: Co +186 meV. In the model, parallel spins lie 44 meV per spin above this order, with the structure held.", "This order isn't quite stable in the model, but cooling it in UppASD finds nothing that is lower by a thousandth of its energy.", "In one direction its order has next to no stiffness, since its layers or chains are hardly coupled or since couplings cancel, and a lone layer or chain of such spins never quite orders. So the Monte Carlo's figure is only an estimate: the temperature at which the order spreads across the finite sample that was simulated, or across one of its layers. Whether and where the real crystal orders would depend on its anisotropy and on quantum fluctuations, which are left out.", "The magnons are from linear spin-wave theory without anisotropy. The higher magnons would be broadened by the electrons' spin flips. The model holds these small moments at a fixed size, so its magnons may be far off.", "The response is on a k-mesh of 512 points, with a smearing of 0.1 eV.", "Moments this small change their size as they turn, which the model leaves out, so the temperatures may be wrong by a factor of two or more.", "A metal's distant couplings converge slowly. In our test on 142 metals of up to 16 atoms, by the force theorem, a k-mesh 1.5 times as fine, with the couplings faded out by 36 Å, changed the mean-field temperature by a median 1%. It changed those stiffnesses and magnon speeds that we would give as values by a median 3%, and one in ten by over 14%, and it reversed the order's stability against small turns in 9 of the metals."]}, "run_times": {"this_property": ["r²SCAN single point (10 atoms, 72 k-points, spin-polarised, light settings): 18 s on 4 vCPUs (AMD EPYC).", "r²SCAN single point with exchange couplings (10 atoms, 512 k-points, spin-polarised): 5.0 min on 16 vCPUs (Intel Xeon).", "UppASD, classical Heisenberg Monte Carlo temperature scan with the model's ground state and spin waves (2 spins and 584 couplings per cell, supercells of some thousands of spins): 7.2 min on 2 vCPUs (AMD EPYC).", "Together these used 96 vCPU-minutes."]}}